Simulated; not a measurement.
{"material": "amorphous Tm₂O₃ on Ge", "family": "amorphous insulators on silicon, germanium and other cubic channels", "design": {"channel": "Ge", "host": "Tm", "guest": null, "share": 0.4, "nitrogen": 0}, "what": "one periodic stack of amorphous Tm₂O₃ and Ge(001), with two interfaces", "formula": "Tm48Ge88O88", "method": "A stack is periodic, with two abrupt interfaces on Ge(001), and has no native oxide, interlayer, hydrogen or fixed charge. The insulator has just enough extra anions to take the electrons of the faces' cut bonds. The insulator was melted and quenched between the faces by the learned potential PET-MAD, with every mass set to 25 u, under restraints that keep the channel whole, its back bonds free of anions, the anions apart and the film unpolarised. Then r²SCAN relaxed it for up to about eight steps at one k-point, with the channel's inner planes held, and lined up the two sides by the potentials at their atoms. The insulator's edges are medians over 6 cells of the glass alone, which PET-MAD quenched and r²SCAN relaxed. They are from PBE0 with 1/ε∞ of exact exchange, in one snapshot of PET-MAD's zero-point and 300 K vibrations. The channel's edges are HSE06's at r²SCAN's lattice, with the valence edge raised as spin–orbit coupling raises r²SCAN's. The code is our DFT code, but for the channel's lattice and spin–orbit shift and the glass's ε∞, which are VASP's.", "check_against_measurements": {"summary": "This method failed its check, against internal photoemission from one group on 12 channels and photoemission from seven groups on silicon. Between channels, a change in the insulator's conduction edge over the channel's valence edge was 0.68 eV off (root mean square), where 0.5 was allowed and predicting no change gives 0.70. A change of insulator was 0.69 eV off for electrons, against 0.64, and 0.87 for holes, against 0.92. Without silica, both were about twice as far off as predicting no change. Against internal photoemission, the conduction edges of insulators other than silica lay 0.5 eV too low on silicon, on average, and 0.5 eV too high on germanium. Barriers for holes were 0.7 eV too high on average, and Al₂O₃'s and HfO₂'s on silicon 0.9 to 2.3 eV too high. Nine of the alloy channels weren't compared, SiGe among them. The channel's gap, which the barrier for electrons subtracts, is unchecked, as are the density, the permittivity and the bonds.", "properties": {}}, "known_limit": "Where our DFT code holds a lanthanide's 4f shell in the core, it uses pslibrary's PAW files with an added f projector. That projector was set by agreement with VASP, so a repeat in VASP isn't wholly independent.", "caveats": ["The potential feels no long-range field, and it sets where the ions near the interface end up, and so the interface's dipole. Melting eight pairs again in r²SCAN moved their mean barriers by up to 0.7 eV, and the standard errors leave that out.", "A stack has a gap if r²SCAN gives it over 0.3 eV at its one k-point. The others are averaged in, and the mean is unsound if they are the majority.", "The learned potential treated Tm as Lu. DFT has Tm with its 4f shell in the core, so the edges leave out any 4f levels.", "By our own rule, a cell is partly crystallised if its cations' strongest Bragg peak is over half a perfect crystal's. Glassy ones have 0.15 to 0.4 of it, and some lie between.", "The hybrid's gaps of these glasses can miss those of real films by about 2 eV either way. Silica's is 9.9 eV against a measured 8.9 (Afanas'ev and Stesmans, 2000)."], "this_stack": {"electron_barrier_ev": 3.065, "hole_barrier_ev": 1.975, "r2scan_gap_at_one_k_point_ev": 0.962}, "mean_of_all_stacks": {"electron_barrier_ev": 2.851, "hole_barrier_ev": 2.188, "percent_with_a_gap": 70.0}, "partly_crystallised": false, "strongest_bragg_peak_of_the_cations": 0.455, "mean_atom_of_the_channel_faces": {"bonds_to_insulator_anions": 2.0, "bonds_to_insulator_cations": 0.062, "bonds_along_the_face": 0.0, "share_with_under_four_bonds": 0.0}, "largest_force_left_ev_angstrom": 0.066, "quench_ps": 13.8, "structure_from_learned_potential": {"lattice_angstrom": [[11.361, 0.0, 0.0], [0.0, 11.361, 0.0], [0.0, 0.0, 30.87]], "sites_fractional": [["Ge", 0.0032, 0.0151, 0.4581], ["Ge", 0.229, 0.2182, 0.4562], ["Ge", 0.9816, 0.4798, 0.4682], ["Ge", 0.2507, 0.7506, 0.4531], ["Ge", 0.4625, 0.9723, 0.4547], ["Ge", 0.7641, 0.2738, 0.4604], ["Ge", 0.5157, 0.5146, 0.4662], ["Ge", 0.7266, 0.7252, 0.4646], ["Ge", 0.1174, 0.3729, 0.418], ["Ge", 0.3711, 0.1211, 0.4083], ["Ge", 0.1109, 0.8703, 0.4107], ["Ge", 0.3771, 0.6121, 0.4154], ["Ge", 0.6229, 0.3815, 0.4149], ["Ge", 0.864, 0.1277, 0.4146], ["Ge", 0.6191, 0.8636, 0.4168], ["Ge", 0.8699, 0.6186, 0.419], ["Ge", 0.997, 0.2489, 0.3691], ["Ge", 0.2428, 0.9945, 0.366], ["Ge", 0.9904, 0.7404, 0.3687], ["Ge", 0.2458, 0.493, 0.3702], ["Ge", 0.5018, 0.2514, 0.3682], ["Ge", 0.7428, 0.9941, 0.3703], ["Ge", 0.4965, 0.7447, 0.3686], ["Ge", 0.7501, 0.5006, 0.3687], ["Ge", 0.125, 0.125, 0.322], ["Ge", 0.375, 0.375, 0.322], ["Ge", 0.125, 0.625, 0.322], ["Ge", 0.375, 0.875, 0.322], ["Ge", 0.625, 0.125, 0.322], ["Ge", 0.875, 0.375, 0.322], ["Ge", 0.625, 0.625, 0.322], ["Ge", 0.875, 0.875, 0.322], ["Ge", 0.0, 0.0, 0.276], ["Ge", 0.25, 0.25, 0.276], ["Ge", 0.0, 0.5, 0.276], ["Ge", 0.25, 0.75, 0.276], ["Ge", 0.5, 0.0, 0.276], ["Ge", 0.75, 0.25, 0.276], ["Ge", 0.5, 0.5, 0.276], ["Ge", 0.75, 0.75, 0.276], ["Ge", 0.125, 0.375, 0.23], ["Ge", 0.375, 0.125, 0.23], ["Ge", 0.125, 0.875, 0.23], ["Ge", 0.375, 0.625, 0.23], ["Ge", 0.625, 0.375, 0.23], ["Ge", 0.875, 0.125, 0.23], ["Ge", 0.625, 0.875, 0.23], ["Ge", 0.875, 0.625, 0.23], ["Ge", 0.0, 0.25, 0.184], ["Ge", 0.25, 0.0, 0.184], ["Ge", 0.0, 0.75, 0.184], ["Ge", 0.25, 0.5, 0.184], ["Ge", 0.5, 0.25, 0.184], ["Ge", 0.75, 0.0, 0.184], ["Ge", 0.5, 0.75, 0.184], ["Ge", 0.75, 0.5, 0.184], ["Ge", 0.125, 0.125, 0.138], ["Ge", 0.375, 0.375, 0.138], ["Ge", 0.125, 0.625, 0.138], ["Ge", 0.375, 0.875, 0.138], ["Ge", 0.625, 0.125, 0.138], ["Ge", 0.875, 0.375, 0.138], ["Ge", 0.625, 0.625, 0.138], ["Ge", 0.875, 0.875, 0.138], ["Ge", 0.0016, 0.9983, 0.0905], ["Ge", 0.2541, 0.2477, 0.0884], ["Ge", 0.9984, 0.5036, 0.092], ["Ge", 0.2564, 0.7473, 0.0944], ["Ge", 0.4985, 0.0046, 0.0886], ["Ge", 0.7523, 0.2431, 0.0905], ["Ge", 0.504, 0.4989, 0.091], ["Ge", 0.749, 0.7532, 0.0872], ["Ge", 0.1284, 0.384, 0.0473], ["Ge", 0.3818, 0.1296, 0.0367], ["Ge", 0.1362, 0.8694, 0.049], ["Ge", 0.3871, 0.6363, 0.0473], ["Ge", 0.6295, 0.3726, 0.0456], ["Ge", 0.8749, 0.1166, 0.041], ["Ge", 0.6223, 0.8833, 0.0394], ["Ge", 0.8816, 0.6268, 0.0418], ["Ge", 0.9944, 0.2689, 0.0031], ["Ge", 0.2715, 0.9686, 0.9983], ["Ge", 0.0346, 0.7335, 1.0], ["Ge", 0.2488, 0.525, 0.0052], ["Ge", 0.5279, 0.2501, 0.989], ["Ge", 0.7219, 0.0189, 0.9865], ["Ge", 0.4875, 0.7682, 0.9926], ["Ge", 0.7756, 0.4742, 0.9996], ["O", 0.1152, 0.402, 0.9073], ["O", 0.0144, 0.8138, 0.8123], ["Tm", 0.4515, 0.2301, 0.7609], ["Tm", 0.9856, 0.2456, 0.775], ["O", 0.8283, 0.8751, 0.7353], ["O", 0.4654, 0.4422, 0.5139], ["O", 0.4882, 0.3292, 0.7017], ["O", 0.0095, 0.4054, 0.619], ["Tm", 0.4666, 0.5149, 0.7106], ["O", 0.8897, 0.1641, 0.9218], ["O", 0.4187, 0.0993, 0.8105], ["Tm", 0.6388, 0.8262, 0.8929], ["O", 0.6411, 0.4882, 0.7389], ["O", 0.0597, 0.0215, 0.6486], ["O", 0.4966, 0.0499, 0.502], ["O", 0.6787, 0.2387, 0.5058], ["O", 0.3324, 0.4942, 0.9592], ["O", 0.8521, 0.9087, 0.6167], ["O", 0.9879, 0.8202, 0.9565], ["Tm", 0.7117, 0.0258, 0.6454], ["Tm", 0.1455, 0.2266, 0.9019], ["O", 0.8056, 0.7699, 0.8712], ["Tm", 0.0895, 0.6592, 0.5664], ["O", 0.2477, 0.9091, 0.7115], ["Tm", 0.1601, 0.8816, 0.7779], ["O", 0.1201, 0.0828, 0.7652], ["O", 0.2114, 0.7572, 0.8829], ["Tm", 0.7114, 0.2923, 0.816], ["O", 0.0784, 0.2628, 0.834], ["O", 0.6847, 0.6384, 0.6054], ["O", 0.8345, 0.6505, 0.6877], ["O", 0.7022, 0.4817, 0.9499], ["Tm", 0.9734, 0.0265, 0.5848], ["Tm", 0.7497, 0.0402, 0.757], ["O", 0.5148, 0.3097, 0.936], ["O", 0.9794, 0.9709, 0.8864], ["O", 0.5802, 0.9243, 0.7444], ["O", 0.4888, 0.9692, 0.8826], ["O", 0.7401, 0.9559, 0.9341], ["O", 0.4192, 0.5476, 0.7839], ["O", 0.8714, 0.1799, 0.6001], ["O", 0.102, 0.8565, 0.575], ["O", 0.3672, 0.8194, 0.643], ["O", 0.0867, 0.1886, 0.9681], ["Tm", 0.834, 0.8067, 0.8048], ["Tm", 0.2574, 0.1793, 0.5745], ["O", 0.1461, 0.0875, 0.4695], ["O", 0.3423, 0.8756, 0.4725], ["Tm", 0.8417, 0.5137, 0.7391], ["O", 0.6512, 0.1564, 0.9731], ["O", 0.2035, 0.0585, 0.8685], ["Tm", 0.182, 0.922, 0.5188], ["O", 0.7917, 0.7815, 0.5098], ["Tm", 0.2697, 0.7172, 0.6958], ["Tm", 0.4893, 0.172, 0.8738], ["Tm", 0.6832, 0.761, 0.7178], ["O", 0.0159, 0.6017, 0.8875], ["Tm", 0.1748, 0.4247, 0.6496], ["Tm", 0.198, 0.5703, 0.9086], ["O", 0.2955, 0.2493, 0.5067], ["Tm", 0.4996, 0.9881, 0.572], ["O", 0.5961, 0.486, 0.8632], ["Tm", 0.4866, 0.2415, 0.5071], ["O", 0.2894, 0.328, 0.7793], ["O", 0.3189, 0.2628, 0.8738], ["O", 0.0797, 0.1826, 0.5616], ["O", 0.4806, 0.2142, 0.5724], ["Tm", 0.995, 0.0171, 0.9493], ["Tm", 0.9622, 0.3359, 0.5585], ["Tm", 0.4446, 0.9366, 0.695], ["Tm", 0.9402, 0.7873, 0.6593], ["O", 0.6326, 0.1851, 0.7587], ["O", 0.181, 0.7295, 0.5041], ["Tm", 0.77, 0.3084, 0.9179], ["O", 0.4871, 0.7073, 0.7056], ["O", 0.0954, 0.2748, 0.6942], ["Tm", 0.5968, 0.5854, 0.8077], ["Tm", 0.4463, 0.2053, 0.6507], ["O", 0.8261, 0.4028, 0.6779], ["Tm", 0.8219, 0.0571, 0.8691], ["O", 0.8532, 0.135, 0.805], ["O", 0.204, 0.5243, 0.833], ["O", 0.9285, 0.6749, 0.6008], ["O", 0.7038, 0.9468, 0.8237], ["O", 0.1214, 0.7509, 0.6572], ["O", 0.6418, 0.2252, 0.6444], ["Tm", 0.2351, 0.1587, 0.8145], ["Tm", 0.0013, 0.781, 0.8837], ["O", 0.9892, 0.972, 0.5122], ["Tm", 0.2116, 0.9143, 0.627], ["O", 0.7561, 0.6571, 0.7779], ["O", 0.6788, 0.1875, 0.8736], ["Tm", 0.822, 0.5292, 0.6238], ["O", 0.3761, 0.8678, 0.971], ["O", 0.65, 0.8452, 0.6585], ["O", 0.2631, 0.5225, 0.6997], ["O", 0.4646, 0.5363, 0.6369], ["O", 0.8821, 0.364, 0.9785], ["O", 0.5203, 0.3048, 0.8212], ["Tm", 0.6839, 0.3025, 0.7072], ["Tm", 0.5043, 0.9304, 0.8104], ["Tm", 0.7406, 0.7949, 0.5753], ["O", 0.7919, 0.3943, 0.5753], ["O", 0.8131, 0.1345, 0.6975], ["O", 0.3073, 0.3306, 0.6159], ["O", 0.8387, 0.3735, 0.8592], ["O", 0.1927, 0.99, 0.9499], ["O", 0.0268, 0.5054, 0.5221], ["Tm", 0.1852, 0.1014, 0.6985], ["O", 0.5499, 0.712, 0.9436], ["Tm", 0.696, 0.2327, 0.5792], ["O", 0.8195, 0.3346, 0.7605], ["Tm", 0.3854, 0.473, 0.5825], ["Tm", 0.2976, 0.9206, 0.8936], ["Tm", 0.0108, 0.4489, 0.8516], ["Tm", 0.3748, 0.4169, 0.8382], ["Tm", 0.5188, 0.5162, 0.9245], ["O", 0.3801, 0.5689, 0.8808], ["O", 0.3177, 0.8765, 0.8151], ["O", 0.3793, 0.1148, 0.7123], ["O", 0.5306, 0.748, 0.8341], ["Tm", 0.3253, 0.6874, 0.8269], ["O", 0.5516, 0.8147, 0.5704], ["O", 0.2227, 0.5509, 0.5938], ["O", 0.8905, 0.3505, 0.4831], ["Tm", 0.5261, 0.7165, 0.6298], ["O", 0.0126, 0.4583, 0.7723], ["O", 0.2997, 0.9948, 0.5619], ["O", 0.6815, 0.038, 0.5771], ["Tm", 0.9309, 0.2529, 0.6609], ["O", 0.2803, 0.1003, 0.6366], ["O", 0.5159, 0.0298, 0.6421], ["O", 0.2164, 0.6979, 0.7633], ["O", 0.144, 0.6297, 0.9787], ["Tm", 0.1937, 0.4974, 0.7658], ["O", 0.6205, 0.619, 0.4837]]}, "structure_after_r2scan": {"lattice_angstrom": [[11.361, 0.0, 0.0], [0.0, 11.361, 0.0], [0.0, 0.0, 30.87]], "sites_fractional": [["Ge", 0.0048, 0.0198, 0.4574], ["Ge", 0.23, 0.222, 0.4556], ["Ge", 0.9829, 0.4827, 0.4681], ["Ge", 0.256, 0.7558, 0.4544], ["Ge", 0.4641, 0.979, 0.455], ["Ge", 0.7656, 0.279, 0.4603], ["Ge", 0.5198, 0.5215, 0.4642], ["Ge", 0.7295, 0.7288, 0.4623], ["Ge", 0.1183, 0.376, 0.418], ["Ge", 0.3713, 0.1237, 0.408], ["Ge", 0.1135, 0.8718, 0.4119], ["Ge", 0.3779, 0.6175, 0.4151], ["Ge", 0.6265, 0.3851, 0.4142], ["Ge", 0.8642, 0.1307, 0.4148], ["Ge", 0.6195, 0.8689, 0.417], ["Ge", 0.8713, 0.62, 0.4182], ["Ge", 0.9978, 0.2507, 0.3689], ["Ge", 0.243, 0.9951, 0.366], ["Ge", 0.9933, 0.7426, 0.3682], ["Ge", 0.2474, 0.4954, 0.3696], ["Ge", 0.5036, 0.2527, 0.3678], ["Ge", 0.7444, 0.9962, 0.3697], ["Ge", 0.4983, 0.7482, 0.3682], ["Ge", 0.7524, 0.5024, 0.3674], ["Ge", 0.125, 0.125, 0.322], ["Ge", 0.375, 0.375, 0.322], ["Ge", 0.125, 0.625, 0.322], ["Ge", 0.375, 0.875, 0.322], ["Ge", 0.625, 0.125, 0.322], ["Ge", 0.875, 0.375, 0.322], ["Ge", 0.625, 0.625, 0.322], ["Ge", 0.875, 0.875, 0.322], ["Ge", 0.0, 0.0, 0.276], ["Ge", 0.25, 0.25, 0.276], ["Ge", 0.0, 0.5, 0.276], ["Ge", 0.25, 0.75, 0.276], ["Ge", 0.5, 0.0, 0.276], ["Ge", 0.75, 0.25, 0.276], ["Ge", 0.5, 0.5, 0.276], ["Ge", 0.75, 0.75, 0.276], ["Ge", 0.125, 0.375, 0.23], ["Ge", 0.375, 0.125, 0.23], ["Ge", 0.125, 0.875, 0.23], ["Ge", 0.375, 0.625, 0.23], ["Ge", 0.625, 0.375, 0.23], ["Ge", 0.875, 0.125, 0.23], ["Ge", 0.625, 0.875, 0.23], ["Ge", 0.875, 0.625, 0.23], ["Ge", 0.0, 0.25, 0.184], ["Ge", 0.25, 0.0, 0.184], ["Ge", 0.0, 0.75, 0.184], ["Ge", 0.25, 0.5, 0.184], ["Ge", 0.5, 0.25, 0.184], ["Ge", 0.75, 0.0, 0.184], ["Ge", 0.5, 0.75, 0.184], ["Ge", 0.75, 0.5, 0.184], ["Ge", 0.125, 0.125, 0.138], ["Ge", 0.375, 0.375, 0.138], ["Ge", 0.125, 0.625, 0.138], ["Ge", 0.375, 0.875, 0.138], ["Ge", 0.625, 0.125, 0.138], ["Ge", 0.875, 0.375, 0.138], ["Ge", 0.625, 0.625, 0.138], ["Ge", 0.875, 0.875, 0.138], ["Ge", 1.0, 0.9992, 0.0913], ["Ge", 0.2526, 0.2487, 0.0897], ["Ge", 0.9991, 0.5032, 0.0928], ["Ge", 0.256, 0.748, 0.0954], ["Ge", 0.498, 0.0051, 0.0893], ["Ge", 0.7507, 0.2435, 0.0918], ["Ge", 0.5032, 0.4998, 0.0926], ["Ge", 0.7496, 0.7526, 0.089], ["Ge", 0.1272, 0.3825, 0.0478], ["Ge", 0.3787, 0.1314, 0.038], ["Ge", 0.1343, 0.87, 0.0508], ["Ge", 0.387, 0.6362, 0.0489], ["Ge", 0.6293, 0.3749, 0.048], ["Ge", 0.8719, 0.1181, 0.0429], ["Ge", 0.6235, 0.8816, 0.0421], ["Ge", 0.8822, 0.6284, 0.0436], ["Ge", 0.9905, 0.2674, 0.0052], ["Ge", 0.2693, 0.9692, 0.0011], ["Ge", 0.0349, 0.734, 0.0022], ["Ge", 0.2492, 0.525, 0.0077], ["Ge", 0.5275, 0.2534, 0.9929], ["Ge", 0.7201, 0.0195, 0.9905], ["Ge", 0.4876, 0.7692, 0.9954], ["Ge", 0.7751, 0.4765, 0.0033], ["O", 0.1176, 0.4027, 0.9096], ["O", 0.0135, 0.8134, 0.8146], ["Tm", 0.4454, 0.231, 0.7626], ["Tm", 0.9795, 0.2501, 0.7769], ["O", 0.8223, 0.8827, 0.7392], ["O", 0.4658, 0.4503, 0.5109], ["O", 0.4838, 0.333, 0.7044], ["O", 0.0046, 0.4142, 0.6198], ["Tm", 0.4637, 0.5193, 0.7116], ["O", 0.8776, 0.1624, 0.9289], ["O", 0.4147, 0.0996, 0.813], ["Tm", 0.638, 0.8309, 0.894], ["O", 0.6391, 0.4972, 0.7397], ["O", 0.0513, 0.0035, 0.65], ["O", 0.4968, 0.0583, 0.5021], ["O", 0.6795, 0.2473, 0.5056], ["O", 0.3341, 0.4975, 0.9621], ["O", 0.8436, 0.9137, 0.6144], ["O", 0.9863, 0.8198, 0.9594], ["Tm", 0.7063, 0.0343, 0.644], ["Tm", 0.1446, 0.2264, 0.9041], ["O", 0.8061, 0.7759, 0.874], ["Tm", 0.0955, 0.6642, 0.5684], ["O", 0.2422, 0.9079, 0.7104], ["Tm", 0.1567, 0.8793, 0.7776], ["O", 0.1149, 0.0798, 0.7662], ["O", 0.2098, 0.7562, 0.886], ["Tm", 0.7038, 0.3048, 0.8199], ["O", 0.0756, 0.2614, 0.8366], ["O", 0.6885, 0.6423, 0.6088], ["O", 0.8439, 0.6626, 0.6889], ["O", 0.701, 0.4877, 0.9544], ["Tm", 0.9692, 0.0314, 0.584], ["Tm", 0.7423, 0.048, 0.7585], ["O", 0.5195, 0.3147, 0.9405], ["O", 0.9748, 0.9744, 0.8892], ["O", 0.5768, 0.9289, 0.747], ["O", 0.4859, 0.9697, 0.8855], ["O", 0.7395, 0.953, 0.9398], ["O", 0.4144, 0.547, 0.7853], ["O", 0.8671, 0.1862, 0.6009], ["O", 0.0996, 0.8637, 0.5734], ["O", 0.3678, 0.823, 0.6417], ["O", 0.0841, 0.1876, 0.9711], ["Tm", 0.8312, 0.8127, 0.8067], ["Tm", 0.257, 0.1859, 0.5746], ["O", 0.1471, 0.0924, 0.4692], ["O", 0.3471, 0.881, 0.4735], ["Tm", 0.8424, 0.5208, 0.7413], ["O", 0.644, 0.1528, 0.9792], ["O", 0.2016, 0.059, 0.8717], ["Tm", 0.1821, 0.9286, 0.5177], ["O", 0.7994, 0.7831, 0.5069], ["Tm", 0.2694, 0.719, 0.6943], ["Tm", 0.4856, 0.1706, 0.8752], ["Tm", 0.6851, 0.7659, 0.7183], ["O", 0.0149, 0.6021, 0.8923], ["Tm", 0.173, 0.4305, 0.6495], ["Tm", 0.1987, 0.5719, 0.9111], ["O", 0.2943, 0.2557, 0.5061], ["Tm", 0.5006, 0.9863, 0.571], ["O", 0.6127, 0.4849, 0.8649], ["Tm", 0.4868, 0.2522, 0.5053], ["O", 0.2804, 0.3255, 0.7824], ["O", 0.3185, 0.2615, 0.8786], ["O", 0.0786, 0.1875, 0.5638], ["O", 0.4779, 0.2494, 0.5712], ["Tm", 0.9902, 0.0169, 0.9516], ["Tm", 0.9596, 0.342, 0.5591], ["Tm", 0.4477, 0.9373, 0.6942], ["Tm", 0.9492, 0.8005, 0.6563], ["O", 0.6285, 0.1959, 0.7618], ["O", 0.1893, 0.7343, 0.5056], ["Tm", 0.7656, 0.3125, 0.9211], ["O", 0.4826, 0.712, 0.7055], ["O", 0.0894, 0.2748, 0.6952], ["Tm", 0.593, 0.5867, 0.8091], ["Tm", 0.4401, 0.2112, 0.6528], ["O", 0.8264, 0.4109, 0.6811], ["Tm", 0.8184, 0.064, 0.8706], ["O", 0.8486, 0.1379, 0.8068], ["O", 0.1982, 0.5292, 0.8346], ["O", 0.9271, 0.6844, 0.5989], ["O", 0.6963, 0.9504, 0.8291], ["O", 0.1266, 0.7421, 0.6503], ["O", 0.6363, 0.2329, 0.646], ["Tm", 0.2277, 0.1528, 0.8156], ["Tm", 0.0015, 0.7815, 0.8853], ["O", 0.9875, 0.9821, 0.5117], ["Tm", 0.2142, 0.9184, 0.6249], ["O", 0.7539, 0.6617, 0.7802], ["O", 0.6746, 0.1935, 0.8767], ["Tm", 0.8293, 0.5359, 0.6264], ["O", 0.376, 0.8697, 0.9759], ["O", 0.6388, 0.8575, 0.6616], ["O", 0.2608, 0.5243, 0.7006], ["O", 0.4633, 0.5384, 0.6371], ["O", 0.8793, 0.3657, 0.9828], ["O", 0.5114, 0.3079, 0.8244], ["Tm", 0.6798, 0.3111, 0.7096], ["Tm", 0.4994, 0.9304, 0.8119], ["Tm", 0.7504, 0.7871, 0.5734], ["O", 0.7923, 0.4048, 0.5766], ["O", 0.8063, 0.1422, 0.6993], ["O", 0.3044, 0.3305, 0.6193], ["O", 0.8431, 0.3679, 0.8636], ["O", 0.1913, 0.9893, 0.953], ["O", 0.0272, 0.5119, 0.5217], ["Tm", 0.1784, 0.0986, 0.6988], ["O", 0.5473, 0.713, 0.9467], ["Tm", 0.6884, 0.2481, 0.5803], ["O", 0.8143, 0.3437, 0.7643], ["Tm", 0.3918, 0.4636, 0.5826], ["Tm", 0.2958, 0.9203, 0.8951], ["Tm", 0.0108, 0.4513, 0.8539], ["Tm", 0.3613, 0.4125, 0.84], ["Tm", 0.5213, 0.5174, 0.9245], ["O", 0.3815, 0.5661, 0.8816], ["O", 0.3107, 0.8773, 0.8175], ["O", 0.3742, 0.1151, 0.713], ["O", 0.5256, 0.748, 0.8372], ["Tm", 0.3219, 0.6871, 0.828], ["O", 0.5608, 0.8166, 0.5701], ["O", 0.2259, 0.5439, 0.5924], ["O", 0.8924, 0.3539, 0.4833], ["Tm", 0.5271, 0.7189, 0.6299], ["O", 0.0094, 0.4592, 0.7757], ["O", 0.2999, 0.0011, 0.5615], ["O", 0.6721, 0.0571, 0.5766], ["Tm", 0.9247, 0.2595, 0.662], ["O", 0.2703, 0.1036, 0.6367], ["O", 0.5087, 0.0375, 0.6403], ["O", 0.2137, 0.6984, 0.7631], ["O", 0.1438, 0.6296, 0.9825], ["Tm", 0.1904, 0.4985, 0.7664], ["O", 0.6231, 0.6255, 0.4828]]}, "definitions": "The barrier for holes is the channel's valence edge less the insulator's, and that for electrons is the insulator's conduction edge less the channel's. By our own rule, the glass's valence edge passes over one filled level for every 20 anions, which in oxides usually puts it 0.2 to 0.7 eV under the highest, and with nitrogen can put it further. Its conduction edge passes over up to as many empty levels that are spread over fewer than ten atoms.", "run_times": ["r²SCAN and HSE06 on the channel's crystal in our DFT code (8 atoms): 44 s on 16 vCPUs (Intel Xeon).", "melt, quench and vibrations of the glass with PET-MAD, 6 runs (100 atoms): 1,040 to 2,305 s each on 4 vCPUs (AMD EPYC, Intel Xeon).", "r²SCAN relaxation of the glass in our DFT code, 6 runs (100 atoms): 101 to 878 s each on 16 vCPUs (AMD EPYC, Intel Xeon).", "levels of the glass in our DFT code, once with HSE06 and twice with dielectric-dependent PBE0, 6 runs (100 atoms): 205 to 472 s each on 16 vCPUs (AMD EPYC, Intel Xeon).", "melt and quench of the insulator on the channel with PET-MAD, 10 runs (224 atoms): 581 to 1,206 s each on 16 vCPUs (Intel Xeon).", "r²SCAN relaxation of the stack in our DFT code, 10 runs (224 atoms): 306 to 736 s each on 16 vCPUs (AMD EPYC, Intel Xeon)."]}